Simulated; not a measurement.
{"formula": "C15H14ClN3O5", "space_group": "P-1", "property": "Bader charges", "method": {"name": "r²SCAN+rVV10, with Bader's analysis of the density", "program": "our DFT code", "known_error": "In our tests on over 100 crystals, our DFT code's and VASP's mean charges of an element differed by 0.01 e in the median, and by about 0.3 e at most, in perchlorates, where our DFT code's match a calculation with all the electrons."}, "notes": ["Sites are numbered by element in the order of the structure's list, and are given only where an element's atoms differ by 0.05 e or more.", "A Bader charge is not an oxidation state: in a salt it's usually smaller, and in an alloy it also counts how the atoms share the space.", "Our own script averages the atoms' charges, and gives any maximum of the density on a bond between two like atoms of a non-metal or metalloid to those atoms."], "caution": "The crystal's structure or ground state is in some doubt; see the notes after the results.", "values": {"mean_charges_e": {"C": 0.23, "H": 0.2, "O": -0.93, "N": -0.44, "Cl": -0.21}, "charges_of_unlike_sites_e": {"C1": 0.05, "C2": 0.02, "C3": 0.06, "C4": 0.24, "C5": 0.05, "C6": 0.03, "C7": 0.67, "C8": 0.45, "C9": -0.01, "C10": 1.47, "C11": 0.52, "C12": -0.03, "C13": -0.04, "C14": -0.03, "C15": -0.02, "H1": 0.12, "H2": 0.12, "H3": 0.1, "H4": 0.04, "H5": 0.09, "H6": 0.08, "H7": 0.16, "H8": 0.53, "H9": 0.63, "H10": 0.05, "H11": 0.04, "H12": 0.62, "H13": 0.1, "H14": 0.07, "O1": -0.51, "O2": -1.16, "O3": -0.48, "O4": -1.24, "O5": -1.25, "N1": 0.35, "N2": -0.77, "N3": -0.9}, "mean_basin_volumes_Å3": {"C": 9.5, "H": 5.1, "O": 16.5, "N": 11.0, "Cl": 28.0}}, "structure": {"cell": {"a": 6.932, "b": 6.888, "c": 15.187, "alpha": 84.82, "beta": 90.45, "gamma": 83.37}, "sites": [["C", "2i", 0.0213, 0.3365, 0.2833], ["C", "2i", 0.0535, 0.1652, 0.3387], ["C", "2i", 0.0766, 0.3362, 0.1955], ["C", "2i", 0.1429, 0.997, 0.3047], ["C", "2i", 0.1572, 0.1644, 0.1597], ["C", "2i", 0.1929, 0.9927, 0.2169], ["C", "2i", 0.2054, 0.1661, 0.0668], ["C", "2i", 0.3001, 0.3348, 0.539], ["C", "2i", 0.2966, 0.0798, 0.7583], ["C", "2i", 0.3119, 0.8605, 0.8993], ["C", "2i", 0.3221, 0.1089, 0.6674], ["C", "2i", 0.3476, 0.8957, 0.8033], ["C", "2i", 0.4002, 0.9534, 0.6211], ["C", "2i", 0.4276, 0.7393, 0.7571], ["C", "2i", 0.4536, 0.7702, 0.6669], ["H", "2i", 0.0471, 0.5299, 0.6925], ["H", "2i", 0.0099, 0.1601, 0.407], ["H", "2i", 0.2103, 0.308, 0.0292], ["H", "2i", 0.2298, 0.2397, 0.498], ["H", "2i", 0.2312, 0.2032, 0.7913], ["H", "2i", 0.2413, 0.487, 0.5215], ["H", "2i", 0.2632, 0.8597, 0.1927], ["H", "2i", 0.3327, 0.1541, 0.9186], ["H", "2i", 0.4113, 0.469, 0.9116], ["H", "2i", 0.4139, 0.9717, 0.5501], ["H", "2i", 0.4571, 0.3171, 0.5283], ["H", "2i", 0.4156, 0.6867, 0.0572], ["H", "2i", 0.4693, 0.5955, 0.7911], ["H", "2i", 0.5154, 0.6487, 0.6315], ["O", "2i", 0.1511, 0.8307, 0.4437], ["O", "2i", 0.2607, 0.2924, 0.6301], ["O", "2i", 0.2653, 0.6712, 0.3352], ["O", "2i", 0.3055, 0.6943, 0.9371], ["O", "2i", 0.4764, 0.3398, 0.9003], ["N", "2i", 0.1886, 0.8205, 0.3648], ["N", "2i", 0.2366, 0.004, 0.0305], ["N", "2i", 0.2819, 0.0238, 0.9436], ["Cl", "2i", 0.0439, 0.5562, 0.1299]], "relaxed_in": "r²SCAN+rVV10", "starting_structure": "a measured one from the Crystallography Open Database"}, "ground_state": {"method": "r²SCAN+rVV10", "program": "our DFT code", "energy_above_hull_meV_per_atom": 360, "magnetic_order": "none"}, "notes_on_the_results": {"notes": ["The remaining notes are on the crystal's structure and ground state.", "Its volume ends 8% smaller than in the measured structure from which it began. The calculation leaves out thermal and zero-point expansion.", "In our tests on crystals of molecules, so narrow a gap in r²SCAN+rVV10 was typically 25 to 40% narrower than HSE06's, which may itself be too narrow."]}, "run_times": {"this_property": ["Our DFT code, r²SCAN+rVV10 single point with Bader charges (76 atoms, 60 k-points): 68 s on 16 vCPUs (Intel Xeon)."]}}